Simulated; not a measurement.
{"series": "Loss of Me from MMe(OH)2 as a radical, in the gas", "what_changes": "the central atom, M", "about": "These values are gathered from the members' own records, and the series may have further members that aren't given here. A pair of members is compared in the methods that have both. The methods disagree on it if two put it in opposite orders, each by more than any stated margin, and it's otherwise too close to tell if one is within that margin. Signs are counted likewise. A percentage is null where the mean size is within the margin. Agreement between methods doesn't show that they're right.", "quantities": [{"quantity": "the reaction's enthalpy at 298 K, in kJ/mol", "methods_and_checks": ["Single points, in Gaussian bases, on PBE0-D3(BJ) structures, with shared vibrational and spin–orbit terms. CCSD(T) is in a triple-zeta basis, with MP2's correction to quadruple zeta. A member may never have been made. The check that follows covers only the members that are marked as within it. On 36 measured main-group bond enthalpies (nearly all to H, halogens or alkyls, and none of them to Ga or In), ωB97M-V is off by a mean of 10 kJ/mol (3.1%), and passes the marks that were set beforehand."], "members": [{"member": "BMe(OH)2", "ωB97M-V": 447.5, "PBE0-D3(BJ)": 428.9, "r²SCAN-D4": 407.8, "ωB97M(2)": 445.0, "CCSD(T)": 437.2}, {"member": "AlMe(OH)2", "ωB97M-V": 362.7, "PBE0-D3(BJ)": 338.6, "r²SCAN-D4": 324.0, "ωB97M(2)": 354.9, "CCSD(T)": 350.9}, {"member": "GaMe(OH)2", "ωB97M-V": 318.2, "PBE0-D3(BJ)": 308.2, "r²SCAN-D4": 290.7, "ωB97M(2)": 322.0, "CCSD(T)": 323.4}, {"member": "InMe(OH)2", "ωB97M-V": 264.7, "PBE0-D3(BJ)": 250.4, "r²SCAN-D4": 230.7, "ωB97M(2)": 265.2, "CCSD(T)": 262.7}], "agreement": {"margin": 4.0, "all methods": {"on_each_member's_sign": {"agree": 4, "disagree": 0}, "on_each_pair's_order": {"agree": 6, "disagree": 0}}, "PBE0-D3(BJ) against ωB97M-V": {"on_each_member's_sign": {"agree": 4, "disagree": 0}, "on_each_pair's_order": {"agree": 6, "disagree": 0}, "mean_difference": -16.7, "mean_absolute_difference_as_percent_of_the_mean_size": 4.8, "mean_absolute_difference_in_changes_between_members_as_percent_of_their_mean_size": 7.9}, "r²SCAN-D4 against ωB97M-V": {"on_each_member's_sign": {"agree": 4, "disagree": 0}, "on_each_pair's_order": {"agree": 6, "disagree": 0}, "mean_difference": -35.0, "mean_absolute_difference_as_percent_of_the_mean_size": 10.0, "mean_absolute_difference_in_changes_between_members_as_percent_of_their_mean_size": 7.0}, "ωB97M(2) against ωB97M-V": {"on_each_member's_sign": {"agree": 4, "disagree": 0}, "on_each_pair's_order": {"agree": 6, "disagree": 0}, "mean_difference": -1.5, "mean_absolute_difference_as_percent_of_the_mean_size": 1.0, "mean_absolute_difference_in_changes_between_members_as_percent_of_their_mean_size": 6.4}, "CCSD(T) against ωB97M-V": {"on_each_member's_sign": {"agree": 4, "disagree": 0}, "on_each_pair's_order": {"agree": 6, "disagree": 0}, "mean_difference": -4.73, "mean_absolute_difference_as_percent_of_the_mean_size": 2.1, "mean_absolute_difference_in_changes_between_members_as_percent_of_their_mean_size": 10.0}}}, {"quantity": "the length of the bond that breaks, in Å", "methods_and_checks": ["Relaxed in PBE0-D3(BJ), in the DFT code. On 33 measured gas-phase bond lengths, PBE0-D3(BJ) is off by a mean of 0.009 Å (0.5%), and passes the marks that were set beforehand."], "members": [{"member": "BMe(OH)2", "PBE0-D3(BJ)": 1.57}, {"member": "AlMe(OH)2", "PBE0-D3(BJ)": 1.938}, {"member": "GaMe(OH)2", "PBE0-D3(BJ)": 1.934}, {"member": "InMe(OH)2", "PBE0-D3(BJ)": 2.122}]}]}